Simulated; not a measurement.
{"formula": "YSc2Ni", "space_group": "Immm", "property": "plasma frequency and Fermi velocity", "method": {"name": "r²SCAN", "program": "The DFT code and BoltzTraP2 26.3.1", "known_error": "In our tests on 28 metals, its plasma frequencies missed the measured ones by 13% in the median and were mostly too high, most of all in the magnets Fe and FeSn, at 1.7 and 2.6 times the measured."}, "notes": ["BoltzTraP2 interpolated the bands from 408 irreducible k-points. The sums over the Fermi surface are at 300 K, without spin–orbit coupling. The plasma frequency is Drude's, unscreened. All electrons are taken to have one mean free path λ, which isn't calculated. Correlations that make electrons heavier are left out."], "structure": {"cell": {"a": 3.361, "b": 5.045, "c": 10.445}, "sites": [["Y", "2a", 0, 0, 0], ["Sc", "4j", 0.5, 0, 0.3042], ["Ni", "2c", 0.5, 0.5, 0]], "relaxed_in": "r²SCAN", "starting_structure": "a calculated one from the Alexandria database"}, "values": {"plasma_frequency_eV": 3.9, "rms_fermi_velocity_1e5_m_per_s": 3.4, "resistivity_times_mean_free_path_1e-16_ohm_m2": 11.7, "lowest_plasma_frequency_eV": 3.44, "highest_plasma_frequency_eV": 4.4, "resistivity_times_mean_free_path_along_best_axis_1e-16_ohm_m2": 10.5, "resistivity_times_mean_free_path_along_worst_axis_1e-16_ohm_m2": 14.6}, "ground_state": {"method": "r²SCAN", "program": "dft", "energy_above_hull_meV_per_atom": 82, "magnetic_order": "none"}, "notes_on_the_results": {"notes": ["The plasma frequency is 4.40 eV along a, 3.80 along b and 3.44 along c, with a root mean square of 3.90. On their own k-mesh, these sums have 1.12 states per eV and atom at the Fermi level.", "The resistivity times λ is 10.5 × 10⁻¹⁶ Ω m² along a, 10.8 along b and 14.6 along c, with a harmonic mean of 11.7.", "The remaining notes are on the crystal's structure and ground state.", "Another structure of this formula, one from Alexandria in space group Pnma, lies 59 meV per atom below the crystal."]}, "run_times": {"this_property": ["r²SCAN single point with band energies, 3 runs (4 atoms, 480 k-points): from 14 s (bands at 408 k-points) to 28 s (bands at 159 k-points) on 4 vCPUs (Intel Xeon), summing to 56 s.", "BoltzTraP2, band interpolation and Boltzmann transport, 2 runs (4 atoms, 5 bands): 4 s (159 irreducible k-points) and 5 s (408 irreducible k-points) on 4 vCPUs (Intel Xeon).", "Together these used 4.3 vCPU-minutes."]}}